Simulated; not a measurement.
{"material": "amorphous In₆₇Ga₁₄Zn₁₁Al₈ oxide", "nominal_atomic_percent": {"Al": 3.27, "Ga": 5.73, "In": 27.4, "O": 59.1, "Zn": 4.5}, "how_its_cells_were_made": "The learned potential PET-MAD-S 1.6 cooled 6 melts of about 99 atoms (starting temperature 3000 to 3300 K) at 66 to 210 K/ps, with its pressure corrected to DFT's, to 45% of their starting temperature, and then to 300 K in a few ps. VASP, in r²SCAN+rVV10 without spin, then relaxed each glass's atoms and volume at 0 K. Springs kept the hot anions from pairing. So fast a quench leaves more disorder than a real glass has, and the composition may really crystallise or unmix.", "cell": "Number 6 of 6. One cell's values scatter about the glass's.", "atoms_in_the_cell": {"Al": 3, "Ga": 5, "In": 28, "O": 59, "Zn": 5}, "structure": {"method": "A learned potential's quench, last relaxed in r²SCAN+rVV10 by our DFT code.", "cubic_cell_side_angstrom": 10.873, "positions_angstrom": {"Al": [[2.67, 5.85, 6.3], [2.92, 1.42, 0.95], [4.43, 3.42, 6.82]], "Ga": [[8.28, 8.01, 5.07], [5.88, 9.48, 4.74], [6.05, 4.78, 1.83], [0.34, 9.66, 5.02], [10.47, 6.74, 6.81]], "In": [[0.55, 4.34, 0.76], [2.93, 8.8, 6.38], [3.52, 6.69, 0.84], [0.47, 1.59, 2.72], [1.84, 1.98, 9.23], [3.94, 10.06, 10.07], [1.98, 1.68, 6.0], [2.96, 3.68, 3.56], [2.68, 9.6, 2.96], [9.05, 6.24, 2.45], [7.96, 8.02, 7.9], [10.18, 7.57, 10.61], [6.66, 8.14, 0.6], [8.08, 0.65, 5.57], [7.92, 0.04, 9.77], [10.43, 0.2, 7.55], [5.9, 0.42, 2.28], [0.76, 10.24, 10.82], [10.27, 3.95, 8.46], [8.88, 10.0, 2.42], [5.01, 0.62, 7.28], [1.27, 6.53, 3.28], [4.74, 6.62, 3.94], [8.49, 2.79, 1.48], [6.43, 3.21, 4.44], [10.18, 3.96, 4.81], [7.7, 5.15, 9.94], [5.53, 2.3, 10.21]], "O": [[10.87, 6.35, 1.4], [10.05, 0.22, 5.49], [10.31, 5.92, 4.12], [2.6, 10.39, 1.04], [1.15, 4.1, 9.62], [2.14, 10.82, 9.3], [10.03, 10.34, 9.38], [9.75, 6.97, 8.62], [8.23, 6.75, 0.45], [2.25, 5.3, 4.68], [3.96, 6.99, 5.85], [1.09, 1.62, 0.47], [2.67, 1.88, 2.61], [7.56, 1.85, 10.67], [8.43, 2.9, 5.19], [3.66, 8.64, 8.34], [8.21, 4.22, 8.11], [7.49, 9.33, 6.23], [3.76, 2.71, 5.26], [6.52, 2.38, 2.54], [8.34, 0.93, 7.77], [9.36, 1.08, 2.3], [7.75, 4.64, 2.55], [3.24, 4.61, 7.39], [6.25, 1.6, 5.94], [1.35, 8.11, 10.48], [1.52, 10.48, 6.37], [7.22, 10.58, 3.89], [3.33, 1.88, 7.59], [10.39, 3.52, 2.4], [5.56, 6.59, 1.75], [4.7, 9.88, 3.26], [4.72, 8.3, 10.78], [5.71, 4.45, 5.96], [0.92, 2.66, 4.56], [3.09, 7.49, 2.67], [4.64, 0.9, 0.71], [1.54, 7.0, 7.12], [10.11, 9.25, 0.96], [6.4, 7.74, 4.42], [0.4, 2.14, 7.69], [6.57, 6.45, 8.57], [5.55, 2.97, 8.21], [4.58, 10.02, 5.94], [0.77, 10.46, 3.34], [10.13, 8.4, 5.97], [9.45, 4.1, 10.62], [7.19, 10.06, 1.14], [10.73, 4.9, 6.67], [3.47, 6.17, 9.76], [8.89, 8.15, 3.35], [8.37, 6.6, 6.29], [6.07, 4.27, 0.08], [4.94, 4.56, 3.31], [1.71, 8.41, 4.57], [7.46, 8.92, 9.62], [2.33, 4.97, 1.82], [3.41, 2.76, 10.47], [5.6, 0.24, 9.19]], "Zn": [[7.36, 2.59, 7.53], [7.03, 5.36, 6.9], [3.13, 4.39, 9.34], [4.91, 7.29, 8.91], [2.1, 7.46, 8.92]]}}, "density": {"method": "The volume that VASP's r²SCAN+rVV10 gave after the learned potential's quench.", "known_error": "It was 4% from the measured density (root mean square) in 45 oxide glasses and dense films.", "g_per_cm3": 6.35}, "thermal_conductivity": {"method": "Calculated by the harmonic theory of Allen and Feldman, in r²SCAN+rVV10 without spin, by our plane-wave PAW DFT code. That relaxed the cell's atoms again at its volume, to 0.003 eV/Å, and found its force constants by perturbation theory, at 500 eV and Γ. They were interpolated to 4×4×4 wavevectors, with the long-ranged forces of the Born charges. A mode's diffusivity sums its couplings to the others by the heat flux, and we gave that sum's delta function a Gaussian's standard deviation of 1 meV, which is four spacings of the lower half of the modes. The modes have Bose–Einstein statistics, and the structure is frozen at every temperature. Anharmonicity, the long free paths of sound waves, any electrons' heat and a film's interfaces are left out.", "known_error": "It usually reads low, and it failed its check on films. For about 55 bulk oxide glasses at room temperature, it gave a median 0.8 of the measured value, and 0.65 to 1.1 for eight in ten. About a quarter of those were measured as diffusivities, which we multiplied by our own heat capacities. For 19 oxide and nitride films the median was 0.8 too, but that range was 0.5 to 1.6, and it predicted the changes between one laboratory's films no better than assuming none. In–Zn and In–Ga–Zn oxides read 0.45 to 0.75, and no oxide of Hf or Zr could be checked. Other temperatures are nearly unchecked, and the cold values can be much lower still, as Si₃N₄'s was at 100 K.", "at_300_k_w_per_m_k": 0.763, "along_x_y_and_z_at_300_k_w_per_m_k": [0.799, 0.726, 0.765], "by_temperature_w_per_m_k": {"100 K": 0.432, "150 K": 0.564, "200 K": 0.656, "250 K": 0.719, "300 K": 0.763, "400 K": 0.817, "500 K": 0.846, "600 K": 0.863}}, "dielectric_response": {"method": "Perturbation theory in r²SCAN+rVV10 by our DFT code, on a shifted 2×2×2 mesh, with the ions' part from the harmonic modes at Γ. One soft mode can dominate that part in a cell.", "known_error": "These weren't themselves checked against measurements. In 356 oxide cells both constants were a median 2% above those of a method in VASP, whose static constant erred by about 25% against measured oxides. That one was 1.6 to 1.8 times too high for five of nine films with much La or Zr, and only 0.4 to 0.6 of the four highest measured constants, those of Nb₂O₅, SrTa₂O₆, LaLuO₃ and a bismuth borate.", "electronic_dielectric_constant": 4.28, "static_dielectric_constant": 15.9, "mean_born_charges_e": {"Al": 2.82, "Ga": 3.0, "In": 3.23, "O": -2.11, "Zn": 2.1}}, "notes_on_the_results": {"remarks": ["1 of the 6 melts showed Bragg peaks at first, and ended amorphous only when cooled again, faster."]}, "run_times": ["r²SCAN+rVV10 relaxation, perturbation theory with a field and Allen–Feldman sums in our DFT code (100 atoms): 662 s on 16 vCPUs (AMD EPYC)."]}